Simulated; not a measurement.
{"formula": "Li3Ni2F7", "space_group": "Cmc2_1", "property": "refractive index and optical absorption", "method": {"name": "r²SCAN+U by independent particles, moved to HSE06's gap, without excitons, local fields, phonons or spin–orbit coupling", "program": "dft", "known_error": "We have no test on magnets, and in our tests on 54 other crystals with direct gaps over 1.2 eV, it missed the refractive index measured below the gap by 3% on average."}, "notes": ["In a magnet one shift for all transitions is crude, and those within an ion's own shell, which colour many such crystals, are missing.", "The onsets share the error of HSE06's gap. In our tests on 44 magnetic insulators of 3d metals, HSE06 missed the measured gap, mostly an edge of absorption, by 0.7 eV on average, and was usually too wide.", "The remaining notes are on the crystal's structure and ground state.", "In our tests on five chlorides and bromides, the gap in r²SCAN with a U was up to 1.5 eV too narrow. We have tested no fluoride, whose gap may be several eV too narrow.", "r²SCAN+U can choose the wrong magnetic order, or give one to a crystal that really has none."], "structure": {"cell": {"a": 17.853, "b": 5.11, "c": 5.198}, "sites": [["Li", "4a", 0, 0.2427, 0], ["Li", "8b", 0.2031, 0.2775, 0.0867], ["Ni", "8b", 0.1048, 0.2481, 0.5342], ["F", "4a", 0, 0.1143, 0.622], ["F", "8b", 0.075, 0.4139, 0.2023], ["F", "8b", 0.1373, 0.0832, 0.8609], ["F", "8b", 0.2081, 0.3764, 0.4556]], "relaxed_in": "r²SCAN+U (U = 2.4 eV on Ni)", "starting_structure": "a calculated one from the Alexandria database"}, "values": {"refractive_index_at_long_wavelengths": 1.48, "electronic_permittivity": 2.19, "refractive_index_at_589_nm": 1.49, "birefringence_at_long_wavelengths": 0.004, "birefringence_at_589_nm": 0.004, "abbe_number": 77, "onset_of_direct_absorption_at_1_per_μm_eV": 6.51, "onset_above_band_gap_eV": 0.15, "onset_of_direct_absorption_at_10_per_μm_eV": 6.97, "direct_absorption_at_589_nm_per_μm": 0, "efficiency_of_an_ideal_solar_cell_0.5_μm_thick_by_direct_absorption_percent": 0.0}, "ground_state": {"method": "r²SCAN+U", "program": "dft", "energy_above_hull_meV_per_atom": 25, "magnetic_order": "antiferromagnetic"}, "notes_on_the_results": {"notes": ["Every transition is moved up by 1.18 eV, which makes the least direct gap 6.37 eV, as in HSE06. That is also its band gap, to within 0.02 eV.", "The transition across r²SCAN+U's least direct gap, at Γ, is forbidden or nearly so: its Kane energy 2|p|²/m is under 0.01 eV. The first transition at that point whose mean Kane energy is 1 eV or more lies 2.53 eV higher.", "The polarisations' onsets lie close together: their spread, from where one reaches 1 per μm to where all do, is 0.05 eV.", "Up to 13 eV, the mean ε₂, smoothed by 0.1 eV, has peaks of 0.71 at 7.1 eV, 0.53 at 7.7 eV, 1.2 at 9.1 eV and 1.2 at 11.5 eV."]}, "run_times": {"this_property": ["HSE06 single point with band energies (24 atoms, 36 k-points, bands at 5 k-points, spin-polarised): 76 s on 16 vCPUs (Intel Xeon).", "r²SCAN+U single point with independent-particle optics (24 atoms, 200 k-points, 100-point k-mesh for the optics, 173 bands, k·p interpolation between the k-points, spin-polarised): 78 s on 16 vCPUs (AMD EPYC).", "r²SCAN+U single point with independent-particle optics (24 atoms, 200 k-points, 1 k-point for the optics, 60 empty bands, spin-polarised): 86 s on 16 vCPUs (AMD EPYC).", "Together these used 64 vCPU-minutes."]}}